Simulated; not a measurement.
{"formula": "C11H11BrO2S", "space_group": "P-1", "property": "electric field gradients and quadrupole couplings", "method": {"name": "r²SCAN+rVV10", "program": "dft", "known_error": "In our tests on 74 crystals, 83 quadrupole couplings of various elements lay typically 10% from the measured ones, and within 25% four times in five, though small ones can be far off."}, "notes": ["The gradients are for atoms at rest. Vzz is the tensor's principal value of largest size. A coupling is the size of eQVzz/h, for the isotope's tabulated quadrupole moment Q (Stone, IAEA, INDC(NDS)-0833, 2021). A site's number counts its element's sites in the structure's order.", "Our tests had no ²H. Where water or a CH₃, NH₃ or NH₄ group turns, a measured coupling is an average, and can be far smaller.", "The remaining notes are on the crystal's structure and ground state.", "In a crystal of molecules, the gap in r²SCAN+rVV10 was typically 35 to 45% narrower than by G₀W₀ in our tests."], "caution": "Some of these results are doubtful; see the notes after them.", "values": {"sites": {"C1": {"Vzz_1e21_V_per_m2": -2.06, "asymmetry": 0.28}, "C2": {"Vzz_1e21_V_per_m2": 3.17, "asymmetry": 0.17}, "C3": {"Vzz_1e21_V_per_m2": -1.89, "asymmetry": 0.91}, "C4": {"Vzz_1e21_V_per_m2": 2.39, "asymmetry": 0.58}, "C5": {"Vzz_1e21_V_per_m2": -3.32, "asymmetry": 0.91}, "C6": {"Vzz_1e21_V_per_m2": 3.28, "asymmetry": 0.2}, "C7": {"Vzz_1e21_V_per_m2": 2.65, "asymmetry": 0.11}, "C8": {"Vzz_1e21_V_per_m2": 1.9, "asymmetry": 0.64}, "C9": {"Vzz_1e21_V_per_m2": 2.76, "asymmetry": 0.08}, "C10": {"Vzz_1e21_V_per_m2": 3.53, "asymmetry": 0.19}, "C11": {"Vzz_1e21_V_per_m2": 0.76, "asymmetry": 0.28}, "H1": {"Vzz_1e21_V_per_m2": 2.86, "asymmetry": 0.05, "isotope": "2H", "quadrupole_coupling_size_MHz": 0.198, "highest_NQR_line_MHz": 0.151}, "H2": {"Vzz_1e21_V_per_m2": 2.79, "asymmetry": 0.06, "isotope": "2H", "quadrupole_coupling_size_MHz": 0.192, "highest_NQR_line_MHz": 0.147}, "H3": {"Vzz_1e21_V_per_m2": 2.86, "asymmetry": 0.07, "isotope": "2H", "quadrupole_coupling_size_MHz": 0.197, "highest_NQR_line_MHz": 0.151}, "H4": {"Vzz_1e21_V_per_m2": 2.75, "asymmetry": 0.09, "isotope": "2H", "quadrupole_coupling_size_MHz": 0.19, "highest_NQR_line_MHz": 0.147}, "H5": {"Vzz_1e21_V_per_m2": 2.7, "asymmetry": 0.05, "isotope": "2H", "quadrupole_coupling_size_MHz": 0.187, "highest_NQR_line_MHz": 0.142}, "H6": {"Vzz_1e21_V_per_m2": 2.75, "asymmetry": 0.08, "isotope": "2H", "quadrupole_coupling_size_MHz": 0.19, "highest_NQR_line_MHz": 0.146}, "H7": {"Vzz_1e21_V_per_m2": 2.75, "asymmetry": 0.03, "isotope": "2H", "quadrupole_coupling_size_MHz": 0.19, "highest_NQR_line_MHz": 0.144}, "H8": {"Vzz_1e21_V_per_m2": 2.85, "asymmetry": 0.07, "isotope": "2H", "quadrupole_coupling_size_MHz": 0.197, "highest_NQR_line_MHz": 0.151}, "H9": {"Vzz_1e21_V_per_m2": 2.81, "asymmetry": 0.03, "isotope": "2H", "quadrupole_coupling_size_MHz": 0.194, "highest_NQR_line_MHz": 0.147}, "H10": {"Vzz_1e21_V_per_m2": 2.84, "asymmetry": 0.06, "isotope": "2H", "quadrupole_coupling_size_MHz": 0.197, "highest_NQR_line_MHz": 0.15}, "H11": {"Vzz_1e21_V_per_m2": 2.8, "asymmetry": 0.04, "isotope": "2H", "quadrupole_coupling_size_MHz": 0.194, "highest_NQR_line_MHz": 0.147}, "O1": {"Vzz_1e21_V_per_m2": 12.1, "asymmetry": 0.13, "isotope": "17O", "quadrupole_coupling_size_MHz": 7.47, "highest_NQR_line_MHz": 2.23}, "O2": {"Vzz_1e21_V_per_m2": 12.1, "asymmetry": 0.18, "isotope": "17O", "quadrupole_coupling_size_MHz": 7.5, "highest_NQR_line_MHz": 2.24}, "S": {"Vzz_1e21_V_per_m2": -1.2, "asymmetry": 0.15, "isotope": "33S", "quadrupole_coupling_size_MHz": 2.01, "highest_NQR_line_MHz": 1.01}, "Br": {"Vzz_1e21_V_per_m2": 72.5, "asymmetry": 0.12, "Vzz_axis": "towards a neighbouring C", "isotope": "79Br", "quadrupole_coupling_size_MHz": 541, "highest_NQR_line_MHz": 271}}}, "structure": {"cell": {"a": 4.835, "b": 9.675, "c": 12.587, "alpha": 105.65, "beta": 96.92, "gamma": 101.46}, "sites": [["C", "2i", -0.0021, 0.2062, 0.3047], ["C", "2i", -0.0084, 0.073, 0.2259], ["C", "2i", 0.0549, 0.2542, 0.6408], ["C", "2i", 0.0915, 0.1967, 0.5242], ["C", "2i", 0.0998, 0.7694, 0.2843], ["C", "2i", 0.1568, 0.3401, 0.2992], ["C", "2i", 0.152, 0.0737, 0.1417], ["C", "2i", 0.2814, 0.3416, 0.6038], ["C", "2i", 0.3117, 0.3388, 0.2133], ["C", "2i", 0.3154, 0.2063, 0.1346], ["C", "2i", 0.4952, 0.2085, 0.046], ["H", "2i", 0.1368, 0.0294, 0.7688], ["H", "2i", 0.1595, 0.4425, 0.3619], ["H", "2i", 0.1492, -0.0301, 0.0806], ["H", "2i", 0.1844, 0.1021, 0.4987], ["H", "2i", 0.2507, 0.4437, 0.589], ["H", "2i", 0.2801, 0.8628, 0.2983], ["H", "2i", 0.28, 0.7807, 0.9193], ["H", "2i", 0.435, 0.4419, 0.207], ["H", "2i", 0.4244, 0.1074, 0.9753], ["H", "2i", 0.5022, 0.3392, 0.6296], ["H", "2i", 0.5108, 0.6973, 0.9854], ["O", "2i", 0.2559, 0.6569, 0.5414], ["O", "2i", 0.3961, 0.9332, 0.6107], ["S", "2i", 0.1776, 0.796, 0.5812], ["Br", "2i", 0.0132, 0.639, 0.1347]], "relaxed_in": "r²SCAN+rVV10", "starting_structure": "a measured one from the Crystallography Open Database"}, "ground_state": {"method": "r²SCAN+rVV10", "program": "dft", "energy_above_hull_meV_per_atom": 274, "magnetic_order": "none"}, "notes_on_the_results": {"notes": ["By Löwdin's projections, Br's p orbital along the axis of Vzz holds 1.21 electrons, and the two across it 1.94 each on average. These counts move charge from anions to cations, so they compare only between sites with like neighbours, and to about 0.03 electron. In our tests such counts followed large changes of a gradient, but not always those of about 10%.", "Where the asymmetry is near 1, Vzz's sign and axis say little.", "The remaining notes are on the crystal's structure and ground state.", "Its volume ends 5% smaller than in the measured structure from which it began. The calculation leaves out thermal and zero-point expansion."]}, "run_times": {"this_property": ["r²SCAN+rVV10 single point with electric field gradients (52 atoms, 96 k-points): 33 s on 16 vCPUs (Intel Xeon).", "r²SCAN+rVV10 single point (52 atoms, 96 k-points): 52 s on 16 vCPUs (Intel Xeon).", "Together these used 23 vCPU-minutes."]}}